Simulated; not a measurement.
{"formula": "Cd2ZnSe2S", "space_group": "Cmc2_1", "property": "spontaneous polarisation and its reversal", "method": {"name": "r²SCAN+rVV10, by the Berry phase along a path from a relaxed non-polar structure, at 0 K", "program": "The DFT code, with our own scripts for that structure, the path, the branch and the barrier", "known_error": "In our tests on 22 ferroelectric phases, the polarisation at 0 K was typically 28% from the one measured at finite temperature and usually too high, by half or more in all five with barriers under 5 meV per atom. At worst it was 6.6 times the measured one in SrBi₂Ta₂O₉ and 3.5 times in Sn₂P₂S₆, or 1.9 and 2.3 times other published values, which we took up only after seeing those misses. No measurement tests the barrier or the field."}, "notes": ["The polarisation is the change from the reference, a non-polar structure halfway to the reversed crystal, on the one branch that the Berry phase follows over 7 points of a path from there to the crystal, which are interpolated and not relaxed. It is the charge that this route carries, and one that moves other atoms, or turns whole molecules, can give another size or the opposite sign.", "The reference was relaxed with its symmetry held, and is given with its own axes, origin and order of sites.", "The shifts of the crystal's sites run from the reference to the crystal, and are measured from the mean of the S atoms.", "The reference is the top of the path. Another route could be easier.", "The ideal field comes from the path's steepest slope of the energy against the polarisation, with the whole crystal turning over at once. Real crystals switch at far lower fields, by moving the walls between domains, if they don't break down first.", "Of three far references that were found, DFT was given only the one that a learned potential, PET-OMat, chose after relaxing each itself. No value here is the potential's.", "References were sought only in the crystal's primitive cell. An antipolar order that needs a larger cell wasn't tried, and could lie far lower, even below the crystal.", "The remaining notes are on the crystal's structure and ground state.", "The gap in r²SCAN+rVV10 is typically 20 to 30% too narrow, by our tests."], "caution": "Some of these results are doubtful; see the notes after them.", "structure": {"cell": {"a": 12.505, "b": 7.166, "c": 6.708}, "sites": [["Cd", "8b", 0.1588, 0.1754, 0], ["Zn", "4a", 0, 0.3515, 0.4833], ["Se", "8b", 0.1557, 0.1793, 0.6059], ["S", "4a", 0, 0.3563, 0.1348]], "relaxed_in": "r²SCAN+rVV10", "starting_structure": "a calculated one from the Alexandria database"}, "values": {"spontaneous_polarisation_μC_per_cm2": 52.4, "switching_barrier_upper_bound_meV_per_atom": 120, "polar_well_depth_upper_bound_meV_per_atom": 120, "ideal_switching_field_upper_bound_MV_per_cm": 26.5, "its_components_along_the_axes_μC_per_cm2": {"c": -52.4}, "quanta_between_branches_μC_per_cm2": {"c": 35.8}, "shifts_along_the_polarisation_Å": {"Cd": 0.9, "Zn": 1.02, "Se": 0.19, "S": 0.0}, "reference_band_gap_eV": 0.97, "reference_energy_above_the_crystal_meV_per_atom": 120, "reference_structure": {"space_group": "Cmcm", "cell": {"a": 13.164, "b": 7.523, "c": 5.918}, "sites": [["Cd", "8g", 0.1607, 0.1731, 0.25], ["Zn", "4c", 0, 0.6522, 0.25], ["Se", "8g", 0.1566, 0.8208, 0.25], ["S", "4c", 0, 0.3518, 0.25]]}}, "ground_state": {"method": "r²SCAN+rVV10", "program": "dft", "energy_above_hull_meV_per_atom": 22, "magnetic_order": "none"}, "notes_on_the_results": {"notes": ["Those differ slightly, which adds to the error of any difference between the runs, and can by itself fail a check.", "The path has a gap at every point that was calculated.", "The search went on to far references, which take a large shear, or a shift of over 1.2 Å for some atom or 0.56 Å as a root mean square. Their paths' values are printed only for comparison, since a real crystal may well not switch by so long a route.", "A far one, in space group I4/mmm, lies 178 meV per atom above the crystal. It gives no firm polarisation, since it has no gap, or one under 0.15 eV, in r²SCAN+rVV10 (whose gaps are usually too narrow). Followed across the little gap that is left, its path gives a polarisation of 52.4 μC/cm² along −c and a barrier of at most 196 meV per atom, which are too unsure to be given as values."]}, "run_times": {"this_property": ["r²SCAN+rVV10 relaxation, 3 runs (12 atoms, 36 k-points): from 18 s (3 steps) to 33 s (12 steps) on 4 vCPUs (AMD EPYC), summing to 82 s.", "r²SCAN+rVV10 relaxation, 2 runs (12 atoms, 5 steps): 8 s (72 k-points) and 11 s (200 k-points) on 16 vCPUs (AMD EPYC).", "r²SCAN+rVV10 single point, 2 runs: 14 s (6 atoms, 675 k-points) and 18 s (12 atoms, 120 k-points) on 4 vCPUs (AMD EPYC).", "r²SCAN+rVV10 single point (12 atoms, 324 k-points): 14 s on 16 vCPUs (AMD EPYC).", "r²SCAN+rVV10 single point with band energies, 3 runs (12 atoms, 80 k-points): from 7 s (bands at 32 k-points) to 14 s (bands at 114 k-points) on 16 vCPUs (AMD EPYC), summing to 32 s.", "r²SCAN+rVV10 single point with band energies, 3 runs (6 atoms, 243 k-points): from 10 s (bands at 44 k-points) to 13 s (bands at 129 k-points) on 4 vCPUs (AMD EPYC), summing to 33 s.", "r²SCAN+rVV10 single point with Berry-phase polarisation, 16 runs (12 atoms): from 25 s (5×5×5 k-mesh) to 42 s (150 k-points) on 4 vCPUs (AMD EPYC), summing to 8.4 min.", "The learned potential PET-OMat, screening of polarisation-switching paths (12 atoms, 3 paths): 31 s on 4 vCPUs (AMD EPYC).", "r²SCAN+rVV10 single point with Berry-phase polarisation, 2 runs (12 atoms, 5×5×5 k-mesh): 65 to 86 s each on 4 vCPUs (AMD EPYC).", "Together these used 73 vCPU-minutes."]}}